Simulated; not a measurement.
{"formula": "Ca6ZnAl", "space_group": "I4/mmm", "property": "orbital make-up of the electronic states", "method": {"name": "r²SCAN, with Löwdin's projections of the states", "program": "our DFT code", "known_error": "In our tests on 61 crystals, our DFT code and VASP agreed within 0.05 eV on a centre and 1 point on a share nine times in ten, but another choice of orbitals often changes a share by 10 to 60% of itself, and typically moves a centre by 0.1 eV, or by 0.3 for an early metal's d and 0.7 for a metal's p."}, "notes": ["Our DFT code projects the states on free atoms' orbitals, made orthogonal by Löwdin's method, and our own script averages over energy, so counts and shares are approximate.", "A shell's centre is the mean energy of the middle 80% of its filled states, over all its element's atoms, and its marks are the means around their 10% and 90% points. Its count includes its share of the bonds, so a formally empty shell has one too.", "In our tests against measurement (in arXiv:1505.05245 and arXiv:2007.11150), r²SCAN put the d states of Zn and Cd 1.6 to 3.2 eV too high.", "Energies are from the Fermi level, and states are counted down to −17 eV. A shell may have gaps between its marks, so its centre is a mean and needn't be a level. Weight in a distant band can pull a mark far out, and the centre too.", "Densities of states are of both spins, and are converged to about 5%, except beside narrow peaks and in dips. Those at the Fermi level are averaged over about 0.1 eV, so beside a steep edge they take in its tail.", "The rest of the states lies in shells that aren't named, such as most elements' outer s, or in no orbital, as between the atoms. Most metals' empty p shells aren't projected on, so their neighbours' counts and shares take in part of that weight.", "The empty d shell of Ca is projected on for the shares, and not for the counts.", "The d shell of Ca is wide enough to take in part of the neighbours' states, so its weight at the Fermi level can be too high."], "structure": {"cell": {"a": 5.343, "c": 18.981}, "sites": [["Ca", "4e", 0, 0, 0.2513], ["Ca", "8g", 0, 0.5, 0.0938], ["Zn", "2a", 0, 0, 0], ["Al", "2b", 0, 0, 0.5]], "relaxed_in": "r²SCAN", "starting_structure": "a calculated one from the Alexandria database"}, "values": {"filled_shells": {"Zn 3d": {"electrons_per_atom": 10.0, "centre_eV": -7.19, "lower_mark_eV": -7.2, "upper_mark_eV": -7.1}, "Al 3p": {"electrons_per_atom": 3.6, "centre_eV": -1.18, "lower_mark_eV": -3.0, "upper_mark_eV": -0.3}}, "states_at_the_fermi_level_per_eV_per_atom": 0.7, "mean_states_per_eV_per_atom_in_ranges_from_the_fermi_level": {"−1.5 to 0 eV": 0.71, "−0.3 to 0 eV": 0.87, "0 to 0.3 eV": 0.67, "0 to 1.5 eV": 0.99}, "shares_at_the_fermi_level_percent": {"Ca 3d": 59, "Al 3p": 11, "the rest": 30}, "states_at_the_fermi_level_per_eV_per_atom_of_its_element": {"Ca 3d": 0.55, "Zn 3d": 0.007, "Al 3p": 0.61}}, "ground_state": {"method": "r²SCAN", "program": "our DFT code", "energy_above_hull_meV_per_atom": 31, "magnetic_order": "none"}, "notes_on_the_results": {"notes": ["Within 1.5 eV of the Fermi level the density of states, per eV and atom and averaged over about 0.1 eV, is highest (1.55) at +1.30 eV. Within 1.5 eV of the Fermi level it is lowest (0.52) at the lower end of that range."]}, "run_times": {"this_property": ["Our DFT code, r²SCAN single point with density of states, 2 runs (8 atoms, 7×7×7 k-mesh, 13×13×13 k-mesh for the density of states): 19 to 20 s each on 16 vCPUs (AMD EPYC).", "Of these, the runs added for the analysis of the shells (methods run: r²SCAN) used 5.1 vCPU-minutes.", "Of these, the runs added for the analysis of the Fermi level (methods run: r²SCAN) used 5.3 vCPU-minutes.", "A calculation may also rest on runs that weren't added for it."]}}